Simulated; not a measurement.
{"formula": "Rh3Pt5", "space_group": "Cmmm", "property": "plasma frequency and Fermi velocity", "method": {"name": "r²SCAN", "program": "The DFT code and BoltzTraP2 26.3.1", "known_error": "In our tests on 28 metals, its plasma frequencies missed the measured ones by 13% in the median and were mostly too high, most of all in the magnets Fe and FeSn, at 1.7 and 2.6 times the measured."}, "notes": ["The sums over the Fermi surface are at 300 K, without spin–orbit coupling. The plasma frequency is Drude's, unscreened. All electrons are taken to have one mean free path λ, which isn't calculated. Correlations that make electrons heavier are left out.", "These are the figures of the magnetic order that is given, and can change much with that order.", "The remaining notes are on the crystal's structure and ground state.", "The magnetic orders were compared without spin–orbit coupling, which is strong on Rh, and can change which is lowest.", "r²SCAN can give a metal moments that are too large, or that the real one lacks, and can choose the wrong order."], "caution": "Some of these results are doubtful; see the notes after them.", "values": {"plasma_frequency_eV": 7.09, "rms_fermi_velocity_1e5_m_per_s": 4.34, "resistivity_times_mean_free_path_1e-16_ohm_m2": 4.94, "lowest_plasma_frequency_eV": 6.87, "highest_plasma_frequency_eV": 7.3, "resistivity_times_mean_free_path_along_best_axis_1e-16_ohm_m2": 4.68, "resistivity_times_mean_free_path_along_worst_axis_1e-16_ohm_m2": 5.21, "spin_polarisation_of_current_percent": 5}, "structure": {"cell": {"a": 7.807, "b": 7.769, "c": 3.895}, "sites": [["Rh", "2a", 0, 0, 0], ["Rh", "4j", 0, 0.248, 0.5], ["Pt", "2b", 0.5, 0, 0], ["Pt", "4e", 0.25, 0.25, 0], ["Pt", "4h", 0.247, 0, 0.5]], "relaxed_in": "r²SCAN", "starting_structure": "a calculated one from the Alexandria database"}, "ground_state": {"method": "r²SCAN", "program": "dft", "energy_above_hull_meV_per_atom": 9, "magnetic_order": "ferromagnetic"}, "notes_on_the_results": {"notes": ["The plasma frequency is 7.30 eV along b, 7.10 along a and 6.87 along c, with a root mean square of 7.09.", "The resistivity times λ is 4.68 × 10⁻¹⁶ Ω m² along b, 4.96 along a and 5.21 along c, with a harmonic mean of 4.94.", "The mean plasma frequency is 5.14 eV for the majority spin and 4.88 eV for the minority spin, which add in squares. In these sums the two spins have 0.90 and 0.60 states per eV and atom, with root-mean-square velocities of 4.07 and 4.73 × 10⁵ m/s. With one relaxation time, the current's spin polarisation is 5%, in favour of the majority spin.", "A check of the slopes at some points suggests that the interpolation makes the plasma frequency about 4% too low.", "The remaining notes are on the crystal's structure and ground state.", "Spin–orbit coupling takes the ground state's largest spin moment from 0.71 to 0.40 μB."]}, "run_times": {"this_property": ["r²SCAN single point with band energies, 55 runs (8 atoms, 800 k-points, spin-polarised): from 17 s (bands at 465 k-points) to 80 s (bands at 474 k-points) on 16 vCPUs, summing to 37 min.", "BoltzTraP2, band interpolation and Boltzmann transport, 4 runs (8 atoms): from 14 s (25 bands, 111 irreducible k-points) to 41 s (27 bands, 1,884 irreducible k-points) on 4 vCPUs (Intel Xeon), summing to 1.8 min.", "BoltzTraP2, band interpolation and Boltzmann transport, 2 runs (8 atoms, 27 bands): 1.9 min (5,219 irreducible k-points) and 13 min (14,424 irreducible k-points) on 32 vCPUs (AMD EPYC).", "Together these used 18 vCPU-hours."]}}